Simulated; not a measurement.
{"formula": "MoTe2", "space_group": "P6_3/mmc", "property": "a dopant's or impurity's charge states, levels and formation energy", "of": {"defect": "Bi on Te's site"}, "series": ["Guests on Te's site in MoTe2 (P6_3/mmc)", "Bi on Te's site in different crystals"], "results": {"r²SCAN+rVV10": {"method": {"name": "r²SCAN+rVV10 supercell at one k-point, searched from several starting structures in PBEsol, corrected for its size, and set against HSE06's band edges, with the energies of the states that are stable or nearly so from a larger supercell of 114 atoms at four k-points", "program": "VASP 6.6.1 for the supercells and the alignment of the band edges, and our DFT code for the host's permittivities, gap in HSE06 and competing phases, with our own scripts for the search, the relaxations and the size correction", "known_error": "As it's run here, 23 levels of single acceptors were 0.20 eV from measured ones on average, or 48% of their mean depth, and mostly too deep. It gave no value for 1 more, which may be the harder ones. The tests of the method as it's run here weren't blind: the calculation, and our rules for which values count, were refined after results on those cases had been seen, though nothing was fitted to them. With earlier builds and no larger supercell, a blind test missed our pass mark on 15 acceptors, whose depths were 0.20 eV from measured ones on average (75% of the mean depth), and mostly too large. Formation energies were checked only for 8 interstitial 3d metals in Si, and were 0.43 eV (16%) from measured ones on average, and mostly too low.", "formation_energies": "They are VASP's, all lowered by 0.01 eV, which is our DFT code's difference from it on single points at a charge of −1, each with its own elements. That is because VASP's PAW files here are lighter."}, "values": {"host_band_gap_in_HSE06_eV": 1.19, "stable_charges": [0, -1], "transition_levels": [{"charges": "0/-1", "rests_on": "a hydrogen-like model with r²SCAN's band mass", "above_valence_band_eV": 0.08, "below_conduction_band_eV": 1.11, "kind": "shallow acceptor"}], "formation_energy_with_fermi_level_at_valence_band_top_eV": {"0": 1.57, "-1": 1.64}, "formation_energy_with_fermi_level_in_mid_gap_eV": 1.05, "growth_for_these_energies": {"favours_the_defect": "most", "chemical_potentials_from_elements_at_0_K_eV": {"Bi": -0.14, "Te": -0.35}, "in_equilibrium_with": ["solid Bi₂Te₃ from the Materials Project", "solid Mo₃Te₄ from the Materials Project"]}}, "bader_charges": {"method": "Bader's partition of r²SCAN+rVV10's density in our DFT code, on VASP's structures and spins, in units of e. They are usually much smaller than formal charges.", "by_the_cell's_charge": {"−1": {"guest": -0.04, "atom_that_it_replaces": -0.34, "nearest_neighbours": [{"element": "Mo", "count": 3, "mean_charge": 0.6, "in_the_perfect_crystal": 0.68}]}}}, "second_code": {"method": "Our DFT code repeated the stable states in r²SCAN+rVV10 as single points on VASP's structures and spins, with its own PAW files and its own energies of the elements. It then searched each for a lower electronic state, with the spin free and the atoms held. The structures, the band edges, any change in a larger supercell and any hydrogen-like estimate are taken from the first calculation, so those aren't checked.", "formation_energy_from_the_elements_in_mid_gap": {"VASP_eV": 1.27, "dft_eV": 1.26, "difference_as_percent": -0.4}, "search_by_charge": {"−1": "It found no state more than 0.05 eV lower."}}}, "HSE06": {"method": {"name": "HSE06 supercell at one k-point, with the atoms relaxed from where r²SCAN+rVV10 left them after a search in PBEsol, and corrected for its size, with r²SCAN+rVV10's changes of energy in a larger supercell of 114 atoms at four k-points", "program": "Our DFT code, after the semilocal runs in VASP 6.6.1, with our own scripts for the search, the relaxations and the size correction", "known_error": "As it's run here, 22 levels of single acceptors were 0.12 eV from measured ones on average, or 29% of their mean depth. It gave no value for 2 more, which may be the harder ones. The tests of the method as it's run here weren't blind: the calculation, and our rules for which values count, were refined after results on those cases had been seen, though nothing was fitted to them."}, "values": {"host_band_gap_eV": 1.21, "stable_charges": [0, -1], "transition_levels": [{"charges": "0/-1", "above_valence_band_eV": 0.11, "below_conduction_band_eV": 1.1, "doubt": "Its hole may be widely spread, which in so small a cell makes it too deep"}]}}, "DD-RSH-CAM": {"method": {"name": "DD-RSH-CAM supercell at one k-point, with the atoms relaxed from where r²SCAN+rVV10 left them after a search in PBEsol, and corrected for its size, with r²SCAN+rVV10's changes of energy in a larger supercell of 114 atoms at four k-points", "program": "Our DFT code, after the semilocal runs in VASP 6.6.1, with our own scripts for the search, the relaxations and the size correction", "known_error": "As it's run here, 20 levels of single acceptors were 0.53 eV from measured ones on average, or 122% of their mean depth, and mostly too deep. We count that as a miss. It gave no value for 4 more, which may be the harder ones. The tests of the method as it's run here weren't blind: the calculation, and our rules for which values count, were refined after results on those cases had been seen, though nothing was fitted to them."}, "values": {"host_band_gap_eV": 1.14, "stable_charges": [0, -1], "transition_levels": [{"charges": "0/-1", "above_valence_band_eV": 0.15, "below_conduction_band_eV": 0.99, "doubt": "Its hole may be widely spread, which in so small a cell makes it too deep"}]}}}, "agreement": "The functionals r²SCAN+rVV10, HSE06 and DD-RSH-CAM agree that this defect can turn negative (an acceptor level), and that it is stable at a charge of 0 and −1. A level counts here however deep it is, and needn't dope the crystal. The one level that can be compared is (0/−1): r²SCAN+rVV10, HSE06 and DD-RSH-CAM put it 7%, 9% and 13% of the way up their gaps, and differ by 6% of the gap. In r²SCAN+rVV10 it is taken as shallow, with a hydrogen-like model's depth. These results aren't independent: the hybrids start from r²SCAN+rVV10's structures and spins, or from each other's, and try no other charge, and r²SCAN+rVV10 takes HSE06's band edges.", "formation_energy_from_the_elements_in_mid_gap": {"about": "The guest comes from its element at 0 K, and any atom that it replaces returns to its own, so no compound limits their chemical potentials. The Fermi level is in the middle of HSE06's gap, and each method has its own lowest charge there. The elements have r²SCAN's structures and magnetic orders in each method, but for weak moments and moves worth under 0.05 eV, and any change that r²SCAN found in a larger supercell is added in each. Unless it's noted otherwise, the r²SCAN and rev-vdW-DF2 values are VASP's, shifted by our DFT code's difference from it on single points in r²SCAN. The HSE06 value comes from the same code and supercells as its levels, with no dispersion forces. The rev-vdW-DF2 value comes from single points in VASP on r²SCAN's structures and spins, at each charge within 0.5 eV of the lowest in r²SCAN. HSE06's and rev-vdW-DF2's formation energies haven't been checked against measurements.", "r²SCAN+rVV10": {"program": "VASP, shifted towards our DFT code", "charge": -1, "energy_eV": 1.26}, "HSE06": {"program": "our DFT code", "charge": -1, "energy_eV": 1.18, "by_charge_with_fermi_level_at_valence_band_top_eV": {"0": 1.67, "−1": 1.78}}, "rev-vdW-DF2": {"program": "VASP, shifted towards our DFT code", "charge": -1, "energy_eV": 1.17}, "agreement": {"on_the_sign": "they agree", "spread_eV": 0.09, "spread_as_percent_of_the_mean_size": 7}}, "explaining_quantities": {"about": "These are for the first supercell, and the charges that came out stable, except those whose energy is only an estimate. Each functional relaxes from the last one's structure, and stops once it's predicted to gain under 8 meV more (16 in r²SCAN, after its first step), so distances may be a few hundredths of an Å off its own minimum, or still the last one's. One k-point can split bonds that should be equal, by as much as 6% for a soft centre in a narrow gap, and so a splitting of that size doesn't show a real distortion. A guest's move off its site may be false too. Orbitals are Kohn–Sham ones at the supercell's one k-point, which misses the band edges, and count from that functional's own valence-band top with no correction for the cell's charge, so they aren't transition levels. The nearest atoms needn't all be bonded.", "host_band_edges_on_r²SCAN+rVV10's_structure_with_the_mean_potentials_aligned": {"r²SCAN+rVV10": {"valence_band_top_eV": 0.0, "conduction_band_bottom_eV": 0.86}, "HSE06": {"valence_band_top_eV": -0.25, "conduction_band_bottom_eV": 0.94}}, "host_static_permittivity_in_r²SCAN_principal_values": [8.9, 20.4, 20.4], "r²SCAN+rVV10": {"moments_and_shares": "within VASP's atomic spheres", "nearest_atoms_of_the_replaced_atom_Å": {"Mo": [2.71, 2.72, 2.72]}, "by_charge": {"-1": {"no_atom_moved_in_this_functional": true, "nearest_atoms_Å": {"Mo": [2.85, 2.86, 2.86], "Te": [3.54, 3.54, 3.54, 3.54, 3.54, 3.54]}, "guest_off_its_site_Å": 0.18, "largest_move_of_a_host_atom_Å": 0.02, "the_cell's_moment_μB": 0, "highest_filled_orbital": {"eV": 0.07, "percent_on_the_guest": 10}, "lowest_empty_orbital": {"eV": 1.15, "percent_on_the_guest": 0}}}}, "HSE06": {"moments_and_shares": "Hirshfeld's and Voronoi's, in our DFT code", "nearest_atoms_of_the_replaced_atom_Å": {"Mo": [2.7, 2.71, 2.71]}, "by_charge": {"0": {"nearest_atoms_Å": {"Mo": [2.81, 2.84, 2.84]}, "guest_off_its_site_Å": 0.21, "largest_move_of_a_host_atom_Å": 0.09, "the_cell's_moment_μB": 1, "moment_on_the_guest_μB": 0.06, "highest_filled_orbital": {"eV": -0.03, "percent_on_the_guest": 7}, "lowest_empty_orbital": {"eV": 0.33, "percent_on_the_guest": 8}}, "-1": {"no_atom_moved_in_this_functional": true, "nearest_atoms_Å": {"Mo": [2.83, 2.85, 2.85], "Te": [3.54, 3.54, 3.54, 3.54, 3.54, 3.54]}, "guest_off_its_site_Å": 0.18, "largest_move_of_a_host_atom_Å": 0.02, "the_cell's_moment_μB": 0, "highest_filled_orbital": {"eV": 0.06, "percent_on_the_guest": 6}, "lowest_empty_orbital": {"eV": 1.5, "percent_on_the_guest": 0}}}}, "DD-RSH-CAM": {"moments_and_shares": "Hirshfeld's and Voronoi's, in our DFT code", "nearest_atoms_of_the_replaced_atom_Å": {"Mo": [2.7, 2.71, 2.71]}, "by_charge": {"0": {"no_atom_moved_in_this_functional": true, "nearest_atoms_Å": {"Mo": [2.82, 2.84, 2.84]}, "guest_off_its_site_Å": 0.21, "largest_move_of_a_host_atom_Å": 0.09, "the_cell's_moment_μB": 1, "moment_on_the_guest_μB": 0.05, "highest_filled_orbital": {"eV": 0.01, "percent_on_the_guest": 7}, "lowest_empty_orbital": {"eV": 0.37, "percent_on_the_guest": 8}}, "-1": {"no_atom_moved_in_this_functional": true, "nearest_atoms_Å": {"Mo": [2.84, 2.85, 2.85], "Te": [3.54, 3.54, 3.54, 3.54, 3.54, 3.54]}, "guest_off_its_site_Å": 0.18, "largest_move_of_a_host_atom_Å": 0.02, "the_cell's_moment_μB": 0, "highest_filled_orbital": {"eV": 0.07, "percent_on_the_guest": 7}, "lowest_empty_orbital": {"eV": 1.45, "percent_on_the_guest": 0}}}}}, "structure": {"host": {"relaxed_in": "r²SCAN+rVV10", "relaxed_by": "our DFT code", "cell": {"a": 3.542, "c": 14.181}, "sites": [["Mo", "2c", "1/3", "2/3", 0.25], ["Te", "4f", "1/3", "2/3", 0.6235]], "starting_structure": "a measured one from the Crystallography Open Database"}, "defect_in_r²SCAN+rVV10": {"supercell_vectors_Å": [[10.627, 0.0, 0.0], [5.313, 9.203, 0.0], [0.0, 0.0, 14.181]], "the_16_nearest_atoms_from_the_guest_by_charge_Å": {"-1": [["Mo", -1.77, -1.02, 1.99], ["Mo", 1.79, -1.02, 1.99], ["Mo", 0.0, 2.06, 1.99], ["Te", 3.53, 0.0, 0.18], ["Te", 1.76, 3.06, 0.19], ["Te", -3.53, 0.0, 0.18], ["Te", -1.76, -3.06, 0.18], ["Te", -1.77, 3.06, 0.19], ["Te", 1.76, -3.07, 0.19], ["Te", 0.0, 0.0, 3.74], ["Te", -1.77, -1.02, -3.32], ["Te", 0.0, 2.05, -3.32], ["Te", 1.78, -1.02, -3.32], ["Mo", -3.55, 2.05, 1.97], ["Mo", 0.0, -4.1, 1.98], ["Mo", 3.56, 2.05, 1.97]]}}}, "notes": {"on all the methods": ["Charges from +1 to −1 were calculated, in a supercell of 54 atoms whose images lie 10.6 Å apart. There, at one mean-value k-point, away from Γ, VASP relaxed 19 defect structures with PBEsol, and then, with r²SCAN+rVV10, the best at each charge that the defect held. A relaxation stops, often at its first step in the second functional, once it is predicted to gain under 4 meV more in the first or 8 meV in the second (16 after its first step), and that gain is counted. One that runs out of steps may have up to 50 meV left. The size correction (after Kumagai and Oba) uses a static permittivity of 9 to 20 by axis. That correction takes the crystal as uniform, and served for the search's comparisons of sites, structures and spins in PBEsol and r²SCAN+rVV10, and for relaxation energies. For the formation energies and levels it was then replaced, in each functional and supercell, by a like correction for a Gaussian charge in a stack of dielectric slabs, one for each layer, with 0.5 Å of vacuum between them and the same overall permittivities. That includes a dipole across the nearest gap between layers, whose size was matched to the far atoms' potentials. None of the tests against measurements used the slabs. Of the structures in PBEsol, 8 began from random distortions, at charges of 0 and −1. Where PBEsol left other forms near the best there, the lowest few were relaxed in r²SCAN+rVV10 too. That stage found no clearly lower state that is counted.", "Each layer's mean position in its plane was held, since in a supercell one defect can make whole layers slide, as it couldn't in a large crystal. Spin–orbit coupling is left out, and could move a level in the 6p shell of Bi by half an eV or more, though hardly one in its 6s shell.", "Only the nearest neighbours are listed, so longer bonds may be left out.", "Every value leaves out spin–orbit coupling, which in r²SCAN+rVV10 hardly changes the host's gap.", "The host was relaxed with its symmetry kept. On a coarser k-mesh that both codes took, VASP's gap with the supercell's PAW files differs from our DFT code's in HSE06 by −0.004 eV (−0.3%), and in DD-RSH-CAM by +0.008 eV (+0.7%).", "DD-RSH-CAM's share of exact exchange comes from the electronic permittivity in r²SCAN, and wasn't made self-consistent. Fitted to the screening in the random-phase approximation on r²SCAN's bands, its inverse range is 1.32 Å⁻¹.", "The search can still miss a lower structure. In 91 settled defects of a random sample, twelve further random starting structures at each charge that they held lowered the least energy at some Fermi level by over 0.1 eV in 11, in r²SCAN's first supercell. The median of those falls was 0.4 eV (17% of the gap), and the largest 1.9 eV. Counting unstable charges too, 27 of 424 states fell by over 0.1 eV. This record's values include no such further random structures.", "To scale any error here, 0.1 eV is 8.4% of this crystal's gap in HSE06. The tests and other runs of ours that the methods' notes cite mostly used earlier builds of the programs."], "on r²SCAN+rVV10": ["Aligned by the mean electrostatic potential, HSE06's valence-band top lies 0.25 eV below r²SCAN+rVV10's, and its conduction-band bottom 0.08 eV above r²SCAN+rVV10's, whose gap is 0.86 eV with the supercell's settings. Unless it is said below, a deep level stays put while those edges move, so its depth changes by that edge's shift.", "With r²SCAN+rVV10, VASP also relaxed the states that are stable or nearly so in a larger supercell, of 114 atoms whose images lie 15.4 Å apart, and corrected them likewise. That changed their energies by +0.05 eV at 0 and +0.01 eV at −1. In that cell they and the perfect crystal were last relaxed with four k-points in place of one, which by itself changed their energies by up to 0.01 eV, except that a state with a trapped or a widely spread carrier kept one, and takes that change from a state without it. The results include those changes, while the structures are the first cell's. Any other charge takes the change of the nearest one that was repeated. Counting from the valence-band top, the first cell alone gave (0/−1) shallow, about 0.076 eV from the valence-band top by a hydrogen-like model.", "The level (0/−1) is shallow: no deeper state of its hole was found by a search that began in PBEsol, and a hydrogen-like model with a calculated band mass of 1.3 free-electron masses binds it by roughly 0.076 eV.", "At a charge of −1, it has 3 Mo at 2.86 Å, where Te had 3 Mo at 2.72 Å.", "These further numbers aren't settled. A state at a charge of +1 isn't counted, since some of the charge is in a band. If it is counted, then by r²SCAN+rVV10's own states, at +1, 0 and −1, (+1/−1) lies 0.08 eV above the valence-band top. A carrier in a wide orbital is counted from its band edge there, and moves with it from r²SCAN to HSE06. The energy of so spread a hole depends on the cell. At its one k-point, the perfect crystal's highest filled level lies 0.13 eV below the valence-band top.", "The chemical potentials rest on energies at 0 K in r²SCAN+rVV10, by our DFT code, of the elements, the host and any competing phases, each relaxed within its symmetry and searched for lower magnetic states in small cells. Those phases were picked from lists of known and predicted crystals by earlier calculations and learned potentials' estimates, so one may have been missed. Unmeasured cells that seem to be only the host with a little of the guest weren't counted."], "on HSE06": ["Our DFT code then relaxed the perfect cell and two of the defect's structures in HSE06, on the same lattice but without dispersion forces. The perfect cell's atoms moved by up to 0.02 Å, which gained 0.13 eV, and the defect's structures were given the same moves beforehand. The valence-band top and the gap of 1.21 eV are HSE06's by our DFT code for the crystal's own cell, whose atoms were relaxed likewise, but on a k-mesh and with its symmetry kept. That widened the gap by 0.02 eV.", "A carrier is widely spread in the hybrid. In so small a cell such a hole's exchange with itself and the size correction tend to make its level too deep, and it may really be shallow.", "At each structure's end our DFT code searched for a lower electronic state, with the net spin free. The atoms were held in that search, so it can miss a state that is lower only once they have moved. For the states that count it found none more than 0.03 eV lower.", "With r²SCAN+rVV10, VASP also relaxed the states that are stable or nearly so in a larger supercell, of 114 atoms whose images lie 15.4 Å apart, and corrected them likewise. That changed their energies by +0.05 eV at 0 and +0.01 eV at −1. In that cell they and the perfect crystal were last relaxed with four k-points in place of one, which by itself changed their energies by up to 0.01 eV, except that a state with a trapped or a widely spread carrier kept one, and takes that change from a state without it. HSE06 wasn't run in that cell, and its energies at those charges are given the same changes. Any other charge takes the change of the nearest one that was repeated.", "As the Fermi level rises through the gap, the defect's charge goes from 0 to −1. (0/−1) lies 0.11 eV above the valence-band top and 1.10 eV below the conduction-band bottom. No positive state was found to be stable in the gap.", "Counting from the valence-band top, the study from r²SCAN+rVV10's energies, in HSE06's gap of 1.19 eV on r²SCAN's structure, has (0/−1) shallow, about 0.076 eV from the valence-band top by a hydrogen-like model.", "At a charge of −1, it has 3 Mo at 2.84 Å, where Te had 3 Mo at 2.71 Å. At a charge of 0, with one unpaired electron and 35% of the atoms' spin on three Mo, it has 3 Mo at 2.83 Å, where Te had 3 Mo at 2.71 Å.", "The defect's own relaxation in HSE06 gained 0.00 eV at 0 and 0.00 eV at −1. At a charge of 0 a carrier has a wide orbital, which in so small a cell gains up to 0.09 eV too much by exchange with itself, so it may be bound that much less."], "on DD-RSH-CAM": ["Our DFT code then relaxed the perfect cell and two of the defect's structures in DD-RSH-CAM, on the same lattice but without dispersion forces. The perfect cell's atoms moved by up to 0.02 Å, which gained 0.09 eV, and the defect's structures were given the same moves beforehand. The valence-band top and the gap of 1.14 eV are DD-RSH-CAM's by our DFT code for the crystal's own cell, whose atoms were relaxed likewise, but on a k-mesh and with its symmetry kept. That widened the gap by 0.01 eV. DD-RSH-CAM's share of exact exchange falls from 100% at short range to 6% at long range, which is the inverse of the crystal's electronic permittivity, and is half way between at 0.4 Å. Where a band edge is made of d levels whose shell isn't full, DD-RSH-CAM's gap can be far too wide: by 1 to 3 eV in the monoxides from MnO to NiO (Liu et al., 2020, J. Phys.: Condens. Matter 32, 015502). In our tests it is 0.7 eV too wide in TiO₂, whose shell is empty, and in LiCoO₂, whose cobalt has no moment, it is 6.5 eV where HSE06 gives 4.2.", "A carrier is widely spread in the hybrid. In so small a cell such a hole's exchange with itself and the size correction tend to make its level too deep, and it may really be shallow.", "At each structure's end our DFT code searched for a lower electronic state, with the net spin free. The atoms were held in that search, so it can miss a state that is lower only once they have moved. For the states that count it found none more than 0.03 eV lower.", "With r²SCAN+rVV10, VASP also relaxed the states that are stable or nearly so in a larger supercell, of 114 atoms whose images lie 15.4 Å apart, and corrected them likewise. That changed their energies by +0.05 eV at 0 and +0.01 eV at −1. In that cell they and the perfect crystal were last relaxed with four k-points in place of one, which by itself changed their energies by up to 0.01 eV, except that a state with a trapped or a widely spread carrier kept one, and takes that change from a state without it. DD-RSH-CAM wasn't run in that cell, and its energies at those charges are given the same changes. Any other charge takes the change of the nearest one that was repeated.", "As the Fermi level rises through the gap, the defect's charge goes from 0 to −1. (0/−1) lies 0.15 eV above the valence-band top and 0.99 eV below the conduction-band bottom. No positive state was found to be stable in the gap.", "Counting from the valence-band top, the study from r²SCAN+rVV10's energies, in HSE06's gap of 1.2 eV, has (0/−1) shallow, about 0.076 eV from the valence-band top by a hydrogen-like model.", "At a charge of −1, it has 3 Mo at 2.85 Å, where Te had 3 Mo at 2.71 Å. At a charge of 0, with one unpaired electron and 35% of the atoms' spin on three Mo, it has 3 Mo at 2.83 Å, where Te had 3 Mo at 2.71 Å.", "The defect's own relaxation in DD-RSH-CAM gained 0.00 eV at 0 and 0.00 eV at −1. At a charge of 0 a carrier has a wide orbital, which in so small a cell gains up to 0.11 eV too much by exchange with itself, so it may be bound that much less."]}, "run_times": ["HSE06 single point, with a search for lower states, in our DFT code (54 atoms): 388 s on 8 vCPUs (AMD EPYC).", "HSE06 relaxation, with a search for lower states, in our DFT code, 3 runs (54 atoms): 198 to 2,106 s each on 8 vCPUs (AMD EPYC, Intel Xeon).", "HSE06 band edges of the host in our DFT code (6 atoms): 5 s on 16 vCPUs (AMD EPYC).", "HSE06 relaxation of the host's own cell in our DFT code (6 atoms): 12 s on 8 vCPUs (AMD EPYC).", "HSE06 band edges of the host in our DFT code (6 atoms): 23 s on 8 vCPUs (Intel Xeon).", "DD-RSH-CAM single point, with a search for lower states, in our DFT code (54 atoms): 519 s on 8 vCPUs (AMD EPYC).", "DD-RSH-CAM relaxation, with a search for lower states, in our DFT code, 3 runs (54 atoms): 305 to 3,038 s each on 8 vCPUs (AMD EPYC, Intel Xeon).", "DD-RSH-CAM band edges of the host in our DFT code (6 atoms): 8 s on 16 vCPUs (AMD EPYC).", "DD-RSH-CAM relaxation of the host's own cell in our DFT code (6 atoms): 12 s on 8 vCPUs (AMD EPYC).", "DD-RSH-CAM band edges of the host in our DFT code (6 atoms): 22 s on 8 vCPUs (Intel Xeon).", "HSE06 single point of a reference in our DFT code, 2 runs (2 to 3 atoms): 16 to 22 s each on 8 vCPUs (AMD EPYC).", "r²SCAN+rVV10 single point, with a search for lower states, in our DFT code, 2 runs (54 atoms): 200 to 413 s each on 8 vCPUs (AMD EPYC, Intel Xeon).", "r²SCAN+rVV10 single point of a reference in our DFT code, 2 runs (2 to 3 atoms): 14 to 18 s each on 8 vCPUs (Intel Xeon)."]}